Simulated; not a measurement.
{"formula": "PdAuGa", "space_group": "P-62m", "property": "relaxed structure and formation energy", "method": {"name": "r²SCAN", "program": "dft", "known_error": "On alloys and other crystals with few anions or none in our tests, it missed measured formation enthalpies by 0.05 eV per atom and volumes by 1.5% on average. Its competing phases and elements may have used any of our builds. Put on one zero, their energies agreed within 0.13 meV per atom in nine of ten, but about one magnetic run in fifty ended in another state."}, "notes": ["A learned potential took the relaxation's first steps, and DFT finished it. No distortion of lower symmetry was looked for, except any that an order of spins or orbitals brings, so the crystal may be unstable against one.", "The values with spin–orbit coupling rest on a further run, with no atom moved. All the others leave it out.", "The hull is built from a list of measured and predicted phases of these elements, in the same method. Most of those were relaxed by a learned potential and then loosely by DFT, which in a few left the potential's cell as it was.", "In our tests the cohesive energies of 22 transition metals missed by 0.4 eV per atom on average, and a compound carries its elements' errors in proportion.", "The states at the Fermi level are averaged over about 0.1 eV.", "A label such as Ga1 counts that element's sites, in the structure's order.", "The formation energy is relative to fcc Pd (ferromagnetic in r²SCAN, unlike the real metal; the moments lower that metal by about 10 meV per Pd atom), fcc Au and α-Ga.", "Our list of phases has no other structure of this formula, so none was compared."], "values": {"formation_energy_eV_per_atom": -0.442, "energy_above_hull_meV_per_atom": 0, "cohesive_energy_eV_per_atom": 3.9, "band_gap_eV": 0.0, "states_at_fermi_level_per_eV_per_atom": 0.18, "unenhanced_sommerfeld_coefficient_mJ_per_K2_per_mol_of_atoms": 0.43, "density_g_per_cm3": 13.1, "volume_Å3_per_atom": 15.77, "magnetic_order": "none", "formation_energy_with_spin_orbit_eV_per_atom": -0.444, "band_gap_with_spin_orbit_eV": 0.0, "states_at_fermi_level_with_spin_orbit_per_eV_per_atom": 0.18, "dimensions_of_bonding": 3, "is_polar": false, "nearest_neighbours_Å": {"Pd–Ga": 2.54, "Au–Ga": 2.68}, "neighbours": {"Pd": "4 Ga (2 at 2.54 and 2 at 2.56 Å) and 6 Au (2 at 2.90 and 4 at 2.93 Å)", "Au": "5 Ga (1 at 2.68 and 4 at 2.74 Å) and 6 Pd (2 at 2.90 and 4 at 2.93 Å)", "Ga1": "6 Pd at 2.56 Å and 3 Au at 2.68 Å", "Ga2": "3 Pd at 2.54 Å and 6 Au at 2.74 Å"}, "shortest_distances_of_other_pairs_Å": {"Pd–Pd": 3.32, "Au–Au": 3.39, "Ga–Ga": 3.39}, "lowest_mixture_of_other_formulas": [{"formula": "PdGa", "space_group": "P2_13", "share_of_atoms": 0.667, "formation_energy_eV_per_atom": -0.656, "structure_is_from": "the Materials Project"}, {"formula": "Au", "share_of_atoms": 0.333}], "energy_above_that_mixture_meV_per_atom": -5}, "structure": {"cell": {"a": 6.948, "c": 3.394}, "sites": [["Pd", "3f", 0.2757, 0, 0], ["Au", "3g", 0.6138, 0, 0.5], ["Ga", "1b", 0, 0, 0.5], ["Ga", "2c", "1/3", "2/3", 0]], "relaxed_in": "r²SCAN", "before_relaxation": {"source": "a calculated one from the Alexandria database", "space_group": "P-62m", "cell": {"a": 7.05, "c": 3.4}, "sites": [["Pd", "3f", 0.2762, 0, 0], ["Au", "3g", 0.6144, 0, 0.5], ["Ga", "1b", 0, 0, 0.5], ["Ga", "2c", "1/3", "2/3", 0]]}}, "notes_on_the_results": {"notes": ["The relaxed crystal is itself among the listed phases, one from Alexandria.", "No lower state came from starting with parallel spins."]}, "run_times": {"relaxation_and_ground_state": ["The learned potential PET-MAD, first guess at the structure, which DFT may not use (9 atoms): 11 s on 4 vCPUs (AMD EPYC).", "r²SCAN single point, 5 runs (9 atoms): from 11 s (112 k-points, spin-polarised) to 18 s (735 k-points) on 4 vCPUs (AMD EPYC), summing to 69 s.", "r²SCAN relaxation (9 atoms, 297 k-points, 7 steps): 18 s on 4 vCPUs (AMD EPYC).", "r²SCAN relaxation (9 atoms, 735 k-points, 7 steps): 18 s on 16 vCPUs (AMD EPYC).", "r²SCAN single point with band energies (9 atoms, 432 k-points, bands at 158 k-points): 14 s on 16 vCPUs (AMD EPYC).", "r²SCAN single point with density of states (9 atoms, 225 k-points, 1,800-point k-mesh for the density of states): 20 s on 4 vCPUs (AMD EPYC).", "r²SCAN+SOC single point with density of states (9 atoms, 225 k-points, 1,800-point k-mesh for the density of states): 28 s on 16 vCPUs (AMD EPYC).", "Together these used 24 vCPU-minutes."]}}